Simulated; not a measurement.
{"material": "In₀.₀₆₂₅Al₀.₉₃₇₅N/Al₀.₈₁₂₅Ga₀.₁₈₇₅N on AlN(0001)", "family": "junctions of wurtzite nitrides and oxides", "design": {"substrate": "AlN", "face": "0001", "first": "In0.0625Al0.9375N", "second": "Al0.8125Ga0.1875N"}, "junction": "In₀.₀₆₂₅Al₀.₉₃₇₅N/Al₀.₈₁₂₅Ga₀.₁₈₇₅N on AlN(0001)", "substrate": "AlN", "face": "0001", "method": "VASP. Each layer is strained to the substrate's lattice and relaxed in r²SCAN+rVV10. Its band edges are HSE06's, plus the shift that spin–orbit coupling gives the valence edge in r²SCAN. A superlattice of the two, relaxed in r²SCAN, lines them up. An alloy's conduction edge is the centre of its lowest unfolded valley.", "check_against_measurements": {"summary": "Against ten measured wurtzite junctions, all with GaN or ZnO as one side, changes in the barrier for holes were worse than predicting none. That comes from ScAlN on GaN, which missed a second-hand value (Jin et al., 2020, as quoted by Lonergan et al., 2026) by 0.79 eV. Our DFT code gives the same barrier within 0.01, and the cause is unchecked. Scandium was left out of these rules after that was seen. The other nine missed by 0.07 on average, where their measured barriers average only 0.11 and none is over 0.25, so they miss the bar too. Of four barriers for electrons, two came out at about half the measured value, and one at over twice it. Larger barriers are unchecked, and the gaps weren't scored.", "properties": {"barrier for electrons": {"bar": "missed, with only four measured junctions against the six needed, which were 0.18 eV off on barriers that average 0.33", "least_change_taken_as_resolved": "0.35 eV"}, "barrier for holes": {"bar": "missed, with an error in a change of 0.25 eV, or 0.09 without one junction with scandium, where predicting no change has 0.17 and the bar is half of that", "least_change_taken_as_resolved": "0.35 eV"}}, "failed": {"barrier for holes, counting one junction with scandium, which was then left out of the family": "an error in a change of 0.25 eV, against a bar of 0.09 and 0.17 for predicting no change"}}, "limits": "The atoms are at rest and the interfaces abrupt. Each layer is taken as coherent and uniform, whether or not it could be grown so. This method's gaps are mostly too small, by up to about 0.3 eV in cubic III–V compounds, 0.5 in cubic II–VI ones and 0.9 in ZnO, so it can close a narrow gap that is really open. On this polar face the layers' polarisation gives them fields. The barriers are the steps at the interfaces, without those. An alloy's small cell can split its top valence bands without any strain, which lifts its valence edge. The small cell also mixes the valleys, so the conduction edge can lie 0.3 eV above the cell's lowest level, and is then uncertain by about 0.1. The line-up is the mean over two cuts of the alloy's cell, of which the first is shown.", "definition": "A barrier is the step in energy that a carrier meets in passing from the first layer into the second, as the mean of the superlattice's two interfaces. For electrons it is the second layer's conduction edge less the first's, and for holes the first layer's valence edge less the second's.", "barriers_eV": {"HSE06": {"electrons": 0.092, "holes": 0.102}, "HSE06 with spin–orbit coupling": {"electrons": 0.092, "holes": 0.114}}, "alignment_as_calculated": "of type I, with both carriers in the first layer, though its smaller barrier is near enough to zero for the method's error to change the type", "fields_along_0001_in_the_superlattices_layers_MV_per_cm": [-0.2, -0.0], "first_layer": {"material": "In0.0625Al0.9375N", "cell": "one special quasirandom structure of 32 atoms", "unstrained_a_by_Vegards_law_A": 3.129, "mean_strain_in_plane_percent": -0.86, "strain_along_growth_axis_percent": 0.61, "mean_tensile_stress_in_plane_GPa": -4.1, "mean_bond_lengths_A": {"Al–N": 1.887, "In–N": 2.075}, "band_gap_eV": {"HSE06": 4.989, "HSE06 with spin–orbit coupling": 4.974}, "HSE06_valleys_above_conduction_edge_eV": {"Γ": [0.0], "U": [0.98, 0.98, 0.98], "K": [1.11], "M": [1.83, 1.83, 1.83]}, "r2SCAN_splitting_of_top_two_valence_bands_by_strain_and_the_cells_low_symmetry_eV": 0.031, "structure_before_relaxing": {"cell_A": [[6.204, 0.0, 0.0], [-3.102, 5.373, 0.0], [0.0, 0.0, 10.086]], "symbols": ["In", "N", "Al", "N", "Al", "N", "Al", "N", "Al", "N", "Al", "N", "Al", "N", "Al", "N", "Al", "N", "Al", "N", "Al", "N", "Al", "N", "Al", "N", "Al", "N", "Al", "N", "Al", "N"], "positions_A": [[-0.0, 1.791, 1.261], [-0.0, 1.791, 3.152], [1.551, 0.895, 3.782], [1.551, 0.895, 0.63], [-0.0, 1.791, 6.304], [-0.0, 1.791, 8.195], [1.551, 0.895, 8.826], [1.551, 0.895, 5.674], [-1.551, 4.477, 1.261], [-1.551, 4.477, 3.152], [-0.0, 3.582, 3.782], [-0.0, 3.582, 0.63], [-1.551, 4.477, 6.304], [-1.551, 4.477, 8.195], [-0.0, 3.582, 8.826], [-0.0, 3.582, 5.674], [3.102, 1.791, 1.261], [3.102, 1.791, 3.152], [4.653, 0.895, 3.782], [4.653, 0.895, 0.63], [3.102, 1.791, 6.304], [3.102, 1.791, 8.195], [4.653, 0.895, 8.826], [4.653, 0.895, 5.674], [1.551, 4.477, 1.261], [1.551, 4.477, 3.152], [3.102, 3.582, 3.782], [3.102, 3.582, 0.63], [1.551, 4.477, 6.304], [1.551, 4.477, 8.195], [3.102, 3.582, 8.826], [3.102, 3.582, 5.674]]}, "structure_after_relaxing": {"cell_A": [[6.204, 0.0, 0.0], [-3.102, 5.373, 0.0], [0.0, 0.0, 10.095]], "symbols": ["In", "N", "Al", "N", "Al", "N", "Al", "N", "Al", "N", "Al", "N", "Al", "N", "Al", "N", "Al", "N", "Al", "N", "Al", "N", "Al", "N", "Al", "N", "Al", "N", "Al", "N", "Al", "N"], "positions_A": [[-0.0, 1.791, 1.289], [-0.0, 1.791, 3.398], [1.572, 0.883, 3.831], [1.671, 0.826, 0.558], [0.0, 1.791, 6.292], [-0.0, 1.791, 8.209], [1.566, 0.887, 8.778], [1.564, 0.888, 5.72], [-1.54, 4.483, 1.237], [-1.545, 4.481, 3.16], [0.0, 3.606, 3.831], [0.0, 3.721, 0.558], [-1.559, 4.473, 6.305], [-1.564, 4.47, 8.189], [0.0, 3.599, 8.778], [-0.0, 3.597, 5.72], [3.102, 1.779, 1.237], [3.102, 1.784, 3.16], [4.632, 0.883, 3.831], [4.533, 0.826, 0.558], [3.102, 1.801, 6.305], [3.102, 1.806, 8.189], [4.638, 0.887, 8.778], [4.64, 0.888, 5.72], [1.54, 4.483, 1.237], [1.545, 4.481, 3.16], [3.102, 3.582, 3.762], [3.102, 3.582, 0.648], [1.559, 4.473, 6.305], [1.564, 4.47, 8.189], [3.102, 3.582, 8.821], [3.102, 3.582, 5.666]]}}, "second_layer": {"material": "Al0.8125Ga0.1875N", "cell": "one special quasirandom structure of 32 atoms", "unstrained_a_by_Vegards_law_A": 3.117, "mean_strain_in_plane_percent": -0.48, "strain_along_growth_axis_percent": 0.36, "mean_tensile_stress_in_plane_GPa": -2.2, "mean_bond_lengths_A": {"Al–N": 1.886, "Ga–N": 1.936}, "band_gap_eV": {"HSE06": 5.183, "HSE06 with spin–orbit coupling": 5.18}, "HSE06_valleys_above_conduction_edge_eV": {"Γ": [0.0], "U": [0.96, 0.95, 0.95], "K": [1.15], "M": [1.86, 1.8, 1.8]}, "r2SCAN_splitting_of_top_two_valence_bands_by_strain_and_the_cells_low_symmetry_eV": 0.014, "structure_before_relaxing": {"cell_A": [[6.204, 0.0, 0.0], [-3.102, 5.373, 0.0], [0.0, 0.0, 10.049]], "symbols": ["Al", "N", "Al", "N", "Al", "N", "Al", "N", "Al", "N", "Al", "N", "Al", "N", "Ga", "N", "Ga", "N", "Al", "N", "Al", "N", "Al", "N", "Ga", "N", "Al", "N", "Al", "N", "Al", "N"], "positions_A": [[-0.0, 1.791, 1.256], [-0.0, 1.791, 3.14], [1.551, 0.895, 3.768], [1.551, 0.895, 0.628], [-0.0, 1.791, 6.281], [-0.0, 1.791, 8.165], [1.551, 0.895, 8.793], [1.551, 0.895, 5.653], [-1.551, 4.477, 1.256], [-1.551, 4.477, 3.14], [-0.0, 3.582, 3.768], [-0.0, 3.582, 0.628], [-1.551, 4.477, 6.281], [-1.551, 4.477, 8.165], [-0.0, 3.582, 8.793], [-0.0, 3.582, 5.653], [3.102, 1.791, 1.256], [3.102, 1.791, 3.14], [4.653, 0.895, 3.768], [4.653, 0.895, 0.628], [3.102, 1.791, 6.281], [3.102, 1.791, 8.165], [4.653, 0.895, 8.793], [4.653, 0.895, 5.653], [1.551, 4.477, 1.256], [1.551, 4.477, 3.14], [3.102, 3.582, 3.768], [3.102, 3.582, 0.628], [1.551, 4.477, 6.281], [1.551, 4.477, 8.165], [3.102, 3.582, 8.793], [3.102, 3.582, 5.653]]}, "structure_after_relaxing": {"cell_A": [[6.204, 0.0, 0.0], [-3.102, 5.373, 0.0], [0.0, 0.0, 10.056]], "symbols": ["Al", "N", "Al", "N", "Al", "N", "Al", "N", "Al", "N", "Al", "N", "Al", "N", "Ga", "N", "Ga", "N", "Al", "N", "Al", "N", "Al", "N", "Ga", "N", "Al", "N", "Al", "N", "Al", "N"], "positions_A": [[0.002, 1.785, 1.258], [-0.001, 1.787, 3.159], [1.547, 0.893, 3.771], [1.517, 0.876, 0.622], [0.001, 1.789, 6.264], [0.003, 1.753, 8.15], [1.548, 0.894, 8.776], [1.551, 0.895, 5.663], [-1.556, 4.482, 1.258], [-1.555, 4.479, 3.159], [-0.006, 3.578, 3.767], [-0.032, 3.563, 0.682], [-1.552, 4.479, 6.264], [-1.583, 4.499, 8.15], [-0.003, 3.58, 8.783], [-0.003, 3.58, 5.667], [3.103, 1.792, 1.252], [3.103, 1.791, 3.209], [4.657, 0.9, 3.784], [4.688, 0.916, 0.598], [3.1, 1.79, 6.272], [3.098, 1.789, 8.176], [4.654, 0.897, 8.762], [4.652, 0.899, 5.674], [1.559, 4.482, 1.266], [1.554, 4.479, 3.22], [3.108, 3.583, 3.784], [3.137, 3.602, 0.598], [1.551, 4.477, 6.26], [1.581, 4.495, 8.153], [3.104, 3.582, 8.762], [3.104, 3.58, 5.674]]}}, "superlattice_before_relaxing": {"cell_A": [[6.204, 0.0, 0.0], [-3.102, 5.373, 0.0], [0.0, 0.0, 30.226]], "symbols": ["In", "N", "Al", "N", "Al", "N", "Al", "N", "Al", "N", "Al", "N", "Al", "N", "Al", "N", "Al", "N", "Al", "N", "Al", "N", "Al", "N", "Al", "N", "Al", "N", "Al", "N", "Al", "N", "In", "N", "Al", "N", "Al", "N", "Al", "N", "Al", "N", "Al", "N", "Al", "N", "Al", "N", "Al", "N", "Al", "N", "Al", "N", "Al", "N", "Al", "N", "Al", "N", "Al", "N", "Ga", "N", "Ga", "N", "Al", "N", "Al", "N", "Al", "N", "Ga", "N", "Al", "N", "Al", "N", "Al", "N", "Al", "N", "Al", "N", "Al", "N", "Al", "N", "Ga", "N", "Al", "N", "Ga", "N", "Al", "N"], "positions_A": [[-0.0, 1.791, 1.289], [-0.0, 1.791, 3.398], [1.572, 0.883, 3.831], [1.671, 0.826, 0.558], [-0.0, 1.791, 6.292], [-0.0, 1.791, 8.209], [1.566, 0.887, 8.778], [1.564, 0.888, 5.72], [-1.54, 4.483, 1.237], [-1.545, 4.481, 3.16], [-0.0, 3.606, 3.831], [-0.0, 3.721, 0.558], [-1.559, 4.473, 6.305], [-1.564, 4.47, 8.189], [-0.0, 3.599, 8.778], [0.0, 3.597, 5.72], [3.102, 1.779, 1.237], [3.102, 1.784, 3.16], [4.632, 0.883, 3.831], [4.533, 0.826, 0.558], [3.102, 1.801, 6.305], [3.102, 1.806, 8.189], [4.638, 0.887, 8.778], [4.64, 0.888, 5.72], [1.54, 4.483, 1.237], [1.545, 4.481, 3.16], [3.102, 3.582, 3.762], [3.102, 3.582, 0.648], [1.559, 4.473, 6.305], [1.564, 4.47, 8.189], [3.102, 3.582, 8.821], [3.102, 3.582, 5.666], [-0.0, 1.791, 11.384], [-0.0, 1.791, 13.493], [1.572, 0.883, 13.926], [1.671, 0.826, 10.653], [-1.54, 4.483, 11.332], [-1.545, 4.481, 13.255], [-0.0, 3.606, 13.926], [-0.0, 3.721, 10.653], [3.102, 1.779, 11.332], [3.102, 1.784, 13.255], [4.632, 0.883, 13.926], [4.533, 0.826, 10.653], [1.54, 4.483, 11.332], [1.545, 4.481, 13.255], [3.102, 3.582, 13.857], [3.102, 3.582, 10.743], [0.002, 1.785, 16.4], [-0.001, 1.787, 18.302], [1.547, 0.893, 18.913], [1.517, 0.876, 15.764], [0.001, 1.789, 21.406], [0.003, 1.753, 23.292], [1.548, 0.894, 23.919], [1.551, 0.895, 20.806], [-1.556, 4.482, 16.4], [-1.555, 4.479, 18.302], [-0.006, 3.578, 18.91], [-0.032, 3.563, 15.824], [-1.552, 4.479, 21.406], [-1.583, 4.499, 23.292], [-0.003, 3.58, 23.926], [-0.003, 3.58, 20.81], [3.103, 1.792, 16.394], [3.103, 1.791, 18.351], [4.657, 0.9, 18.927], [4.688, 0.916, 15.74], [3.1, 1.79, 21.414], [3.098, 1.789, 23.318], [4.654, 0.897, 23.905], [4.652, 0.899, 20.817], [1.559, 4.482, 16.408], [1.554, 4.479, 18.363], [3.108, 3.583, 18.927], [3.137, 3.602, 15.74], [1.551, 4.477, 21.403], [1.581, 4.495, 23.296], [3.104, 3.582, 23.905], [3.104, 3.58, 20.817], [0.002, 1.785, 26.456], [-0.001, 1.787, 28.358], [1.547, 0.893, 28.969], [1.517, 0.876, 25.82], [-1.556, 4.482, 26.456], [-1.555, 4.479, 28.358], [-0.006, 3.578, 28.966], [-0.032, 3.563, 25.88], [3.103, 1.792, 26.45], [3.103, 1.791, 28.407], [4.657, 0.9, 28.982], [4.688, 0.916, 25.796], [1.559, 4.482, 26.464], [1.554, 4.479, 28.419], [3.108, 3.583, 28.982], [3.137, 3.602, 25.796]]}, "superlattice_after_relaxing": {"cell_A": [[6.204, 0.0, 0.0], [-3.102, 5.373, 0.0], [0.0, 0.0, 30.226]], "symbols": ["In", "N", "Al", "N", "Al", "N", "Al", "N", "Al", "N", "Al", "N", "Al", "N", "Al", "N", "Al", "N", "Al", "N", "Al", "N", "Al", "N", "Al", "N", "Al", "N", "Al", "N", "Al", "N", "In", "N", "Al", "N", "Al", "N", "Al", "N", "Al", "N", "Al", "N", "Al", "N", "Al", "N", "Al", "N", "Al", "N", "Al", "N", "Al", "N", "Al", "N", "Al", "N", "Al", "N", "Ga", "N", "Ga", "N", "Al", "N", "Al", "N", "Al", "N", "Ga", "N", "Al", "N", "Al", "N", "Al", "N", "Al", "N", "Al", "N", "Al", "N", "Al", "N", "Ga", "N", "Al", "N", "Ga", "N", "Al", "N"], "positions_A": [[0.003, 1.795, 1.315], [-0.0, 1.791, 3.419], [1.572, 0.883, 3.846], [1.671, 0.824, 0.585], [-0.001, 1.791, 6.297], [-0.0, 1.791, 8.21], [1.567, 0.887, 8.774], [1.563, 0.888, 5.73], [-1.54, 4.483, 1.262], [-1.545, 4.481, 3.18], [-0.0, 3.606, 3.846], [-0.003, 3.722, 0.58], [-1.56, 4.472, 6.31], [-1.565, 4.47, 8.189], [0.0, 3.6, 8.774], [-0.0, 3.597, 5.73], [3.101, 1.78, 1.26], [3.1, 1.784, 3.178], [4.631, 0.883, 3.844], [4.535, 0.829, 0.594], [3.102, 1.801, 6.31], [3.102, 1.807, 8.189], [4.637, 0.887, 8.777], [4.639, 0.888, 5.728], [1.54, 4.483, 1.256], [1.543, 4.48, 3.176], [3.101, 3.582, 3.775], [3.104, 3.583, 0.674], [1.559, 4.473, 6.31], [1.564, 4.47, 8.189], [3.102, 3.582, 8.819], [3.101, 3.582, 5.675], [0.003, 1.792, 11.368], [0.003, 1.793, 13.472], [1.569, 0.882, 13.912], [1.674, 0.826, 10.645], [-1.539, 4.484, 11.321], [-1.544, 4.482, 13.238], [-0.003, 3.606, 13.911], [0.001, 3.723, 10.645], [3.102, 1.779, 11.326], [3.1, 1.784, 13.246], [4.635, 0.886, 13.903], [4.532, 0.826, 10.649], [1.54, 4.483, 11.325], [1.544, 4.48, 13.246], [3.105, 3.584, 13.839], [3.102, 3.582, 10.737], [0.001, 1.792, 16.388], [-0.002, 1.79, 18.296], [1.543, 0.893, 18.914], [1.53, 0.868, 15.8], [0.001, 1.788, 21.406], [0.003, 1.752, 23.287], [1.548, 0.894, 23.912], [1.549, 0.895, 20.804], [-1.553, 4.476, 16.418], [-1.556, 4.474, 18.313], [-0.007, 3.575, 18.919], [-0.034, 3.578, 15.801], [-1.551, 4.48, 21.405], [-1.581, 4.499, 23.286], [-0.003, 3.578, 23.921], [-0.004, 3.578, 20.812], [3.102, 1.798, 16.424], [3.102, 1.795, 18.37], [4.66, 0.901, 18.929], [4.673, 0.907, 15.78], [3.099, 1.787, 21.411], [3.099, 1.786, 23.31], [4.655, 0.897, 23.899], [4.653, 0.898, 20.816], [1.556, 4.474, 16.426], [1.554, 4.475, 18.374], [3.107, 3.584, 18.942], [3.138, 3.604, 15.739], [1.549, 4.478, 21.403], [1.579, 4.495, 23.291], [3.104, 3.582, 23.888], [3.104, 3.58, 20.825], [0.002, 1.784, 26.455], [0.0, 1.787, 28.365], [1.564, 0.883, 28.94], [1.516, 0.877, 25.811], [-1.559, 4.48, 26.436], [-1.563, 4.474, 28.328], [-0.006, 3.599, 28.932], [-0.032, 3.56, 25.872], [3.104, 1.797, 26.43], [3.104, 1.802, 28.38], [4.642, 0.89, 28.953], [4.691, 0.917, 25.788], [1.566, 4.478, 26.441], [1.564, 4.474, 28.387], [3.109, 3.585, 28.98], [3.14, 3.602, 25.77]]}, "run_times": ["r²SCAN+rVV10 relaxation of a strained layer in VASP, 2 runs (32 atoms): 638 to 1,158 s each on 16 vCPUs (AMD EPYC, Intel Xeon).", "r²SCAN and HSE06 levels of a strained layer in VASP, 2 runs (32 atoms): 778 to 1,143 s each on 16 vCPUs (AMD EPYC).", "r²SCAN levels of a strained layer, without and with spin–orbit coupling, in VASP, 2 runs (32 atoms): 345 to 364 s each on 16 vCPUs (AMD EPYC, Intel Xeon).", "r²SCAN relaxation of the superlattice in VASP, 2 runs (96 atoms): 399 to 993 s each on 60 vCPUs (AMD EPYC)."]}